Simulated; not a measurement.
{"formula": "VS2", "space_group": "Fmm2", "property": "altermagnetism and spin splitting", "method": {"name": "r²SCAN+rVV10", "program": "dft", "known_error": "Its classing of a given order agreed with a second analysis for all 137 antiferromagnets in our tests, so it is as sure as the calculated order and structure."}, "notes": ["The remaining notes are on the crystal's structure and ground state.", "r²SCAN+rVV10 can choose the wrong magnetic order, or give one to a crystal that really has none."], "caution": "The crystal's structure or ground state is in some doubt; see the notes after the results.", "values": {"is_altermagnet": false, "largest_spin_moment_within_a_sphere_μB": 0.92}, "structure": {"cell": {"a": 3.181, "b": 12.305, "c": 5.487}, "sites": [["V", "4a", 0, 0, 0], ["S", "8c", 0, 0.1203, 0.3336]], "relaxed_in": "r²SCAN+rVV10", "starting_structure": "a calculated one from the Open Quantum Materials Database"}, "ground_state": {"method": "r²SCAN+rVV10", "program": "dft", "energy_above_hull_meV_per_atom": 18, "magnetic_order": "antiferromagnetic"}, "notes_on_the_results": {"notes": ["In the calculated order, spins are parallel out to 5.50 Å, and opposed in 2/5 of the V–V pairs at 6.35 Å and in all at 6.74 Å. The real crystal's pattern can be another.", "It isn't an altermagnet, since a translation takes one spin's atoms to the other's, which makes the two spins' bands the same at every k-point. None of the orders that were searched is one.", "The remaining notes are on the crystal's structure and ground state.", "The crystal's relaxation moved far from the starting structure.", "Calculated moments can open a gap as narrow as this crystal's in one that is really a metal, as r²SCAN's do in TaSe₂, though a real gap may also be wider."]}}